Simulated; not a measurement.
{"formula": "FeAsSe", "space_group": "Pmn2_1", "property": "relaxed structure and formation energy", "method": {"name": "r²SCAN", "program": "dft", "known_error": "On magnetic metals in our tests, it missed measured formation enthalpies by 0.08 eV per atom and volumes by 2% on average. Its competing phases and elements may have used any of our builds. Put on one zero, their energies agreed within 0.13 meV per atom in nine of ten, but about one magnetic run in fifty ended in another state."}, "notes": ["A learned potential took the relaxation's first steps, and DFT finished it. No distortion of lower symmetry was looked for, except any that an order of spins or orbitals brings, so the crystal may be unstable against one.", "The hull is built from a list of measured and predicted phases of these elements, in the same method. Most of those were relaxed by a learned potential and then loosely by DFT, which in a few left the potential's cell as it was.", "In our tests the cohesive energies of 22 transition metals missed by 0.4 eV per atom on average, and a compound carries its elements' errors in proportion.", "The states at the Fermi level are averaged over about 0.1 eV.", "r²SCAN can give a metal moments that are too large, or that the real one lacks, and can choose the wrong order."], "values": {"formation_energy_eV_per_atom": -0.231, "energy_above_hull_meV_per_atom": 53, "cohesive_energy_eV_per_atom": 3.59, "band_gap_eV": 0.0, "states_at_fermi_level_per_eV_per_atom": 0.09, "unenhanced_sommerfeld_coefficient_mJ_per_K2_per_mol_of_atoms": 0.21, "density_g_per_cm3": 7.14, "volume_Å3_per_atom": 16.27, "magnetic_order": "antiferromagnetic", "kind_of_order_is_decided_in_this_method": true, "net_moment_μB_per_formula_unit": 0.0, "dimensions_of_bonding": 3, "is_polar": true, "nearest_neighbours_Å": {"Fe–As": 2.34, "Fe–Se": 2.38}, "neighbours": {"Fe": "3 As (1 at 2.34 and 2 at 2.39 Å) and 3 Se (1 at 2.38 and 2 at 2.40 Å) [FeAs₃Se₃ octahedron, angles 86 to 92°]", "As": "3 Fe (1 at 2.34 and 2 at 2.39 Å) and 1 Se at 2.49 Å", "Se": "3 Fe (1 at 2.38 and 2 at 2.40 Å) and 1 As at 2.49 Å"}, "shortest_distances_of_other_pairs_Å": {"Fe–Fe": 3.35}, "lowest_mixture_of_other_formulas": [{"formula": "Fe4Se5", "space_group": "P4/n", "share_of_atoms": 0.6, "formation_energy_eV_per_atom": -0.429, "structure_is_from": "our own calculations"}, {"formula": "FeAs2", "space_group": "Pnnm", "share_of_atoms": 0.2, "formation_energy_eV_per_atom": -0.134, "structure_is_from": "the Materials Project"}, {"formula": "As", "share_of_atoms": 0.2}], "energy_above_that_mixture_meV_per_atom": 53}, "measured": ["Measured on FeAsSe (arsenopyrite type, P21/c): band gap 0.6 eV (ceramic, thermal gap, from resistivity at 600-900 K, resistivity vs temperature).", "Measured on FeAsSe (P21/c): band gap 0.6 eV (Arrhenius slope of resistivity).", "Measured on FeAsSe (arsenopyrite type, P21/c): density 7.24 g/cm³ (298 K, X-ray density)."], "structure": {"cell": {"a": 3.347, "b": 4.972, "c": 5.864}, "sites": [["Fe", "2a", 0, 0.2498, 0], ["As", "2a", 0, 0.4503, 0.3606], ["Se", "2a", 0, 0.0604, 0.6282]], "relaxed_in": "r²SCAN", "before_relaxation": {"source": "a calculated one from the Open Quantum Materials Database", "space_group": "Pmn2_1", "cell": {"a": 3.242, "b": 5.065, "c": 5.866}, "sites": [["Fe", "2a", 0, 0.2482, 0], ["As", "2a", 0, 0.4503, 0.3571], ["Se", "2a", 0, 0.0627, 0.6318]]}}, "notes_on_the_results": {"notes": ["Through its 3 Se, Fe shares corners with 6 Fe (Fe–Se–Fe 89 to 123°). That count leaves out As.", "The formation energy is relative to ferromagnetic bcc Fe, black As (not its usual form) and trigonal Se.", "Another structure of this formula, one from the Materials Project in space group P2_1/c, lies 29 meV per atom above the crystal.", "It has no gap, as the valence and conduction bands overlap, by at least 0.22 eV."]}, "run_times": {"relaxation_and_ground_state": ["The learned potential PET-OMat, first guess at the structure, which DFT may not use (6 atoms): 7 s on 4 vCPUs (Intel Xeon).", "r²SCAN single point, 13 runs (6 atoms): from 9 s (450 k-points, light settings) to 55 s (400 k-points, spin-polarised, light settings) on 4 vCPUs (Intel Xeon), summing to 7.6 min.", "r²SCAN single point, 15 runs (spin-polarised): from 10 s (12 atoms, 224 k-points, light settings) to 43 s (24 atoms, 120 k-points, light settings) on 16 vCPUs, summing to 4.8 min.", "r²SCAN relaxation, 4 runs (spin-polarised): from 22 s (6 atoms, 400 k-points, 7 steps) to 34 s (6 atoms, 324 k-points, 8 steps) on 16 vCPUs (Intel Xeon), summing to 1.9 min.", "r²SCAN single point with band energies, 5 runs (6 atoms, 840 k-points, spin-polarised): from 19 s (bands at 572 k-points) to 83 s (bands at 1,048 k-points) on 16 vCPUs, summing to 3.2 min.", "Together these used 3.2 vCPU-hours."]}}